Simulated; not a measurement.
{"formula": "RbAgUS3", "space_group": "Cmcm", "property": "surface energy and band edges", "of": {"face": "(0 2 1)", "terminations": ["Ag, with half a plane of S at 0.31 Å and Rb at 0.65 Å beneath it as cut", "half a plane of S, with U at 1.23 Å beneath it as cut"]}, "method": {"name": "r²SCAN+rVV10 on a slab", "program": "dft"}, "notes": ["The cut isn't flat, but goes round some atoms.", "The cut breaks 13.4 Rb–S (3.48 to 3.58 Å), 1.9 Ag–S (2.47 Å) and 1.9 U–S (2.76 Å) bonds per nm², besides 3.8 Ag–U (3.40 Å) contacts, for the two new faces together.", "The slab's two sides differ, so its energy and stress are their means, and any pair of numbers is in the order of the terminations.", "The slab is bare and stoichiometric. A learned potential (PET-OMat) chose its cut.", "The values leave out spin–orbit coupling.", "The remaining notes are on the crystal's structure and ground state.", "A partly filled 5f shell has several states in r²SCAN, and a calculation can end in one that is up to 0.1 eV per atom above the lowest, with another gap and another ranking of the magnetic orders.", "The ground state's moments on uranium are the spins alone, without the orbital moments that spin–orbit coupling brings. The real moments on uranium, and their order, may be quite different, or they may vanish.", "r²SCAN puts the filled 5f levels of uranium too high and the empty ones too low, so the real gap may be much wider than r²SCAN's.", "r²SCAN+rVV10 can choose the wrong magnetic order, or give one to a crystal that really has none."], "caution": "Some of these results are doubtful; see the notes after them.", "structure": {"cell": {"a": 4.108, "b": 14.315, "c": 10.503}, "sites": [["Rb", "4c", 0, 0.2587, 0.25], ["Ag", "4c", 0, 0.5461, 0.25], ["U", "4a", 0, 0, 0], ["S", "4c", 0, 0.9408, 0.25], ["S", "8f", 0, 0.376, 0.5401]], "relaxed_in": "r²SCAN+rVV10", "starting_structure": "a measured one from the Crystallography Open Database", "slab": {"atoms": 36, "thickness_A": 17.8, "surface_cell": {"a": 4.11, "b": 12.87, "gamma": 80.8}}}, "values": {"mean_surface_energy_J_per_m2": null, "ionisation_energy_eV": null, "electron_affinity_eV": null}, "ground_state": {"method": "r²SCAN+rVV10", "program": "dft", "energy_above_hull_meV_per_atom": 0, "magnetic_order": "antiferromagnetic"}, "notes_on_the_results": {"notes": ["As cut, the slab seems to have an electric field inside, from a polar cut or from charge that passes between its sides, and it wasn't relaxed. Another termination of this face needn't have one. Such a field tilts a slab's levels, and makes its energy depend on its thickness. So its figures are unreliable, and none is given as a value.", "The remaining notes are on the crystal's structure and ground state.", "In its magnetic order, a distortion shifts atoms by up to 0.01 Å, which is averaged out in the structure that is given."], "on_the_method": {"known_error": "None applies, since it gives no value."}}, "run_times": {"this_property": ["The learned potential PET-OMat, first guess at the structure, which DFT may not use (12 atoms): 9 s on 4 vCPUs (AMD EPYC).", "The learned potential PET-OMat, screening and relaxations of candidate slabs, 4 runs (at most 96 atoms): from 49 s (1 face) to 6.0 min (16 faces) on 16 vCPUs (AMD EPYC), summing to 10 min.", "r²SCAN+rVV10 relaxation in a fixed cell, 13 runs (spin-polarised, cell with vacuum): from 45 s (24 atoms, 18 k-points, 5 steps) to 8.0 min (36 atoms, 45 k-points, 4 steps) on 16 vCPUs (AMD EPYC), summing to 48 min.", "r²SCAN+rVV10 single point, 21 runs (spin-polarised): from 31 s (12 atoms, 112 k-points) to 15 min (36 atoms, 112 k-points, cell with vacuum) on 16 vCPUs (AMD EPYC), summing to 1.9 h.", "r²SCAN+rVV10 single point with band energies, 4 runs (spin-polarised): from 14 s (12 atoms, 81 k-points, bands at 1 k-point) to 14 min (36 atoms, 112 k-points, bands at 35 k-points, cell with vacuum) on 16 vCPUs (AMD EPYC), summing to 24 min.", "r²SCAN+rVV10 single point with band energies (12 atoms, 24 k-points, bands at 1 k-point, spin-polarised): 24 s on 4 vCPUs (AMD EPYC).", "HSE06 single point with band energies, 2 runs (12 atoms, 24 k-points, bands at 5 k-points, spin-polarised): 12 to 13 min each on 16 vCPUs (AMD EPYC).", "PBEsol+U single point, 2 runs (12 atoms, 10 k-points, spin-polarised): 16 to 90 s each on 4 vCPUs (AMD EPYC).", "PBEsol+U search for the lowest filling of the orbitals (12 atoms, 10 k-points, spin-polarised, light settings): 4.6 min on 4 vCPUs (AMD EPYC).", "Together these used 59 vCPU-hours.", "These runs were for 7 cuts of its faces together."]}}